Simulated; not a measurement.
{"formula": "ScNi2Ga2", "space_group": "I4/mmm", "property": "plasma frequency and Fermi velocity", "method": {"name": "r²SCAN", "program": "The DFT code and BoltzTraP2 26.3.1", "known_error": "In our tests on 28 metals, its plasma frequencies missed the measured ones by 13% in the median and were mostly too high, most of all in the magnets Fe and FeSn, at 1.7 and 2.6 times the measured."}, "notes": ["BoltzTraP2 interpolated the bands from 975 irreducible k-points. The sums over the Fermi surface are at 300 K, without spin–orbit coupling. The plasma frequency is Drude's, unscreened. All electrons are taken to have one mean free path λ, which isn't calculated. Correlations that make electrons heavier are left out."], "values": {"plasma_frequency_eV": 4.49, "rms_fermi_velocity_1e5_m_per_s": 4.39, "resistivity_times_mean_free_path_1e-16_ohm_m2": 11.4, "lowest_plasma_frequency_eV": 3.56, "highest_plasma_frequency_eV": 4.88, "resistivity_times_mean_free_path_along_best_axis_1e-16_ohm_m2": 9.49, "resistivity_times_mean_free_path_along_worst_axis_1e-16_ohm_m2": 19.1}, "structure": {"cell": {"a": 3.816, "c": 20.376}, "sites": [["Sc", "4e", 0, 0, 0.1237], ["Ni", "4d", 0, 0.5, 0.25], ["Ni", "4e", 0, 0, 0.4313], ["Ga", "4c", 0, 0.5, 0], ["Ga", "4e", 0, 0, 0.3187]], "relaxed_in": "r²SCAN", "starting_structure": "a calculated one from the Alexandria database"}, "ground_state": {"method": "r²SCAN", "program": "dft", "energy_above_hull_meV_per_atom": 84, "magnetic_order": "none"}, "notes_on_the_results": {"notes": ["The plasma frequency is 4.88 eV in the ab plane and 3.56 along c, with a root mean square of 4.49. On their own k-mesh, these sums have 0.59 states per eV and atom at the Fermi level.", "The resistivity times λ is 9.49 × 10⁻¹⁶ Ω m² in the ab plane and 19.1 along c, with a harmonic mean of 11.4."]}, "run_times": {"this_property": ["r²SCAN single point with band energies (10 atoms, 288 k-points, bands at 65 k-points): 23 s on 4 vCPUs (Intel Xeon).", "r²SCAN single point with band energies, 6 runs (10 atoms, 288 k-points): from 7 s (bands at 157 k-points) to 23 s (bands at 320 k-points) on 16 vCPUs, summing to 95 s.", "BoltzTraP2, band interpolation and Boltzmann transport, 4 runs (10 atoms, 10 bands): from 5 s (65 irreducible k-points) to 13 s (975 irreducible k-points) on 4 vCPUs (Intel Xeon), summing to 29 s.", "Together these used 29 vCPU-minutes."]}}